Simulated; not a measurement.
{"formula": "Tm2ZnS4", "space_group": "Pnma", "property": "relaxed structure and ground state", "method": {"name": "r²SCAN+D3", "program": "our DFT code", "in_general": "The crystal is relaxed with density functional theory in our DFT code, a plane-wave PAW code, using r²SCAN+D3, with spin. That is r²SCAN, a meta-GGA functional, with the D3(BJ) correction for dispersion forces. DFT starts from a learned potential's guess (PET-MAD or PET-OMat) where that lies near the starting structure, and from the starting structure too where the guess goes far. A few collinear magnetic orders are tried wherever a moment survives, and the relaxation keeps the starting symmetry unless such an order lowers it. All this is at 0 K, for perfectly ordered crystals, without zero-point energy, spin–orbit coupling or a Hubbard U. D3 adds an attraction between pairs of atoms, whose strength goes by their elements and their numbers of neighbours. It is used with Becke–Johnson damping and without its three-body term. D4 has one, but its pair terms differ too, since they depend on charges and have other fitted numbers. In the binding between layers, chains or molecules, that difference outweighed the triples in about half of 38 crystals that we compared. For some elements the pairs' strength can change abruptly with the number of neighbours, which put steps of up to 75 meV per atom in the energies of their measured crystals as we scaled the cells. Such steps turned up with Cr, Mn, Fe, Co, Ni, Ge, Mo, Tc, Ru, Pd, In, Sn, W, Re, Tl and Pb, though seldom with some of them.", "caveats": ["Tm's empty 4f level may really lie below the conduction band, and narrow the gap.", "Holding 4f in the core leaves false steps in formation energy. Beyond La's own error against measurement, our sesquioxides in plain r²SCAN are bound too weakly by 0.4 eV for each Pr, 0.25 for Nd and 0.1 for Sm, and too strongly by up to 0.1 for Tb to Er and 0.2 for Tm.", "The steps are smaller in alloys. The energy above competing phases mostly cancels these steps. A frozen 4f shell overstates the lanthanides' contraction. In our r²SCAN tests against measured cells, insulators' volumes were typically 2% too large with Pr or Nd and 1 to 2% too small with Dy to Tm, against 0.5% too large with Y, La or Lu.", "Our PAW files hold the 4f electrons of Tm in the core, as those of a trivalent ion, so its 4f moments and levels are left out unless a method treats that shell by name."]}, "notes": ["Tm is calculated as trivalent, with its 4f electrons held in the core, so their moment and levels are left out. Its PAW file is pslibrary's, regenerated by Quantum ESPRESSO 7.5's atomic code with an added f projector that was set by agreement with VASP.", "Holding 4f in the core leaves false steps in formation energy. Beyond La's own error against measurement, our sesquioxides in plain r²SCAN are bound too weakly by 0.4 eV for each Pr, 0.25 for Nd and 0.1 for Sm, and too strongly by up to 0.1 for Tb to Er and 0.2 for Tm. Gd's and Lu's, with 4f in the valence, are 0.15 and 0.2 too weak on that scale. The steps are smaller in alloys. The energy above competing phases mostly cancels these steps. A frozen 4f shell overstates the lanthanides' contraction. In our r²SCAN tests against measured cells, insulators' volumes were typically 2% too large with Pr or Nd and 1 to 2% too small with Dy to Tm, against 0.5% too large with Y, La or Lu. Tm's empty 4f level may really lie below the conduction band, and narrow the gap."], "structure": {"cell": {"a": 13.236, "b": 7.71, "c": 6.231}, "sites": [["Tm", "4a", 0, 0, 0], ["Tm", "4c", 0.2345, 0.25, 0.4955], ["Zn", "4c", 0.4082, 0.25, 0.9111], ["S", "4c", 0.0711, 0.25, 0.7442], ["S", "4c", 0.4101, 0.25, 0.275], ["S", "8d", 0.1685, 0.5115, 0.2429]], "relaxed_in": "r²SCAN+D3", "starting_structure": "a measured one from the Crystallography Open Database", "before_relaxation": {"space_group": "Pnma", "cell": {"a": 13.308, "b": 7.769, "c": 6.285}, "sites": [["Tm", "4a", 0, 0, 0], ["Tm", "4c", 0.2335, 0.25, 0.4944], ["Zn", "4c", 0.4074, 0.25, 0.9141], ["S", "4c", 0.0703, 0.25, 0.745], ["S", "4c", 0.41, 0.25, 0.279], ["S", "8d", 0.1682, 0.5129, 0.2421]]}}, "values": {"volume_Å3_per_atom": 22.71, "density_g_per_cm3": 5.55, "formation_energy_eV_per_atom": -1.996, "band_gap_eV": 2.75, "least_direct_gap_eV": 2.75, "magnetic_order_without_4f_moments": "none"}, "measured": ["Measured at an unlisted temperature: a = 13.308 Å, b = 7.769 Å and c = 6.285 Å (Lemoine et al., Acta Crystallographica C, 1990; COD 9007748). The relaxed volume is 2.1% smaller. In the measured cell, the relaxed fractional coordinates put every atom within 0.03 Å of its measured place."], "notes_on_the_results": {"notes": ["Relaxed Tm₂ZnS₄: space group Pnma, 28 atoms in the primitive cell, 22.71 Å³ per atom, 5.55 g/cm³", "Neighbours: Tm1 has 6 S (2 at 2.66, 2 at 2.67 and 2 at 2.70 Å) [TmS₆ octahedron, angles 84 to 96°]. Tm2 has 6 S (1 at 2.66, 3 at 2.70 and 2 at 2.72 Å) [TmS₆ octahedron, angles 83 to 96°]. Zn has 4 S (1 at 2.27, 2 at 2.35 and 1 at 2.36 Å) [ZnS₄ tetrahedron, angles 102 to 117°]. S1 has 1 Zn at 2.36 Å and 3 Tm (1 at 2.66 and 2 at 2.67 Å). S2 has 1 Zn at 2.27 Å and 3 Tm (2 at 2.66 and 1 at 2.70 Å). S3 has 1 Zn at 2.35 Å and 3 Tm (2 at 2.70 and 1 at 2.72 Å). The shortest Tm–Zn distance is 3.43 Å and Tm–Tm 3.85 Å.", "Formation energy: −1.996 eV per atom, from hcp Tm (space group P6_3/mmc, with weak ferromagnetic 5d moments in r²SCAN+D3), hcp Zn (space group P6_3/mmc) and orthorhombic S₈ (space group Fddd).", "Magnetism: no moments survive from a start with parallel spins. Tm's 4f moment is left out, since its 4f electrons are held in the core.", "Band gap (r²SCAN+D3): 2.75 eV, direct, at Γ."]}, "run_times": {"this_calculation": ["The learned potential PET-OMat, first guess at the structure, which DFT may not use (28 atoms): 7 s on 4 vCPUs (Intel Xeon).", "Our DFT code, r²SCAN+D3 single point (28 atoms, 18 k-points, spin-polarised): 54 s on 4 vCPUs (Intel Xeon).", "Our DFT code, r²SCAN+D3 single point (28 atoms, 72 k-points): 12 s on 16 vCPUs (Intel Xeon).", "Our DFT code, r²SCAN+D3 relaxation (28 atoms, 18 k-points, 4 steps): 15 s on 16 vCPUs (AMD EPYC).", "Our DFT code, r²SCAN+D3 single point with band energies (28 atoms, 18 k-points, bands at 36 k-points): 21 s on 16 vCPUs (AMD EPYC).", "Our DFT code, r²SCAN+D3 single point with band energies (28 atoms, 18 k-points, bands at 4 k-points): 26 s on 4 vCPUs (Intel Xeon).", "s-dftd3, D3 dispersion energies at several volumes (28 atoms): 1 s on 4 vCPUs (Intel Xeon).", "Together these used 19 vCPU-minutes."]}}